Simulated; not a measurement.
{"formula": "LaCo3Si2", "space_group": "P6/mmm", "property": "optical response and colour of a metal", "method": {"name": "r²SCAN", "program": "dft", "known_error": "In our tests on 21 metals, its reflectance near 633 nm missed the measured one by 4 percentage points in the median, but by 19 to 28 in copper, TiN and AuAl₂, and in an earlier test by 38 in VN."}, "notes": ["The spectrum is that of independent particles, without local fields or spin–orbit coupling. The free electrons' damping isn't calculated, but taken as 0.1 eV. The transitions between bands are smeared by 0.1 eV, and their lifetimes, which would smooth peaks and dips, are left out.", "A reflectance is a flat surface's at normal incidence, and the colour is that of its mirror reflection in daylight. They and ε are means over polarisations. The film is free-standing and has that mean ε, and the sunlight is AM1.5G. The sphere is far smaller than the wavelength, and a value for a range is a mean over photon energy.", "r²SCAN misplaces the f levels of La, so the transitions from or to them are unreliable.", "The lowest plasmon is taken as the first energy at which ε₁ rises through zero with an ε₂ under 2, or under 5 if that zero is sharp. The strongest peak of energy loss can lie far higher. Over 8 eV ε₁ often grazes zero, so the plasmon can be many eV wide, and another zero could have counted. Its energy hasn't been tested against measurement.", "The remaining notes are on the crystal's structure and ground state.", "r²SCAN puts the magnetic metals Cr, Fe and Co too low in energy beside many of their compounds, so one that has been made can seem unstable, most of all where that element is among its competing phases."], "caution": "The crystal's structure or ground state is in some doubt; see the notes after the results.", "values": {"unscreened_plasma_energy_of_free_electrons_eV": 4.13, "least_unscreened_plasma_energy_over_polarisations_eV": 2.49, "polarisation_of_plasmon_and_onset": "along c", "lowest_plasmon_eV": 15.63, "interband_onset_eV": null, "reflectance_percent": {"450 nm": 40, "550 nm": 46, "633 nm": 52, "650 nm": 55}, "permittivity_at_633_nm": {"ε1": -2.5, "ε2": 14}, "interband_ε2": {"0.5 eV": 36, "0.75 eV": 50, "1 eV": 34, "1.25 eV": 23, "1.5 eV": 19, "2 eV": 13, "3 eV": 11, "5 eV": 8.0}, "plasmonic_quality_−ε1/ε2_at_633_nm": 0.18, "colour_CIELAB": {"L*": 74, "a*": 0, "b*": 6, "C*": 6}, "sunlight_absorbed_by_an_opaque_piece_percent": 44, "daylight_through_a_10_nm_film_percent": 33, "width_of_hyperbolic_range_eV": 0.0, "absorption_of_a_small_sphere_in_water_um2_per_um3": {"400 to 700 nm": 19, "700 to 1350 nm": 5.3}, "mean_interband_ε2_from_800_to_2500_nm": 34}, "structure": {"cell": {"a": 5.36, "c": 3.436}, "sites": [["La", "1a", 0, 0, 0], ["Co", "3g", 0.5, 0, 0.5], ["Si", "2c", "1/3", "2/3", 0]], "relaxed_in": "r²SCAN", "starting_structure": "a calculated one from the Alexandria database"}, "ground_state": {"method": "r²SCAN", "program": "dft", "energy_above_hull_meV_per_atom": 73, "magnetic_order": "none"}, "notes_on_the_results": {"notes": ["The free electrons' plasma energy is 4.13 eV (2.5 across c and 6.2 along c). The plasmon is given for light polarised along c, where the crystal conducts best. That polarisation's ε₁ first rises through zero at 2.72 eV, but with an ε₂ of 11 that is too damped to count as a plasmon. The lowest zero that is sharp, or has little loss, is the plasmon at 15.63 eV.", "Up to 8 eV, the mean ε₂ of the transitions between bands has local peaks of 52 at 0.8 eV, 13 at 4.4 eV, 11 at 5.7 eV and 8.5 at 7.4 eV. For light polarised along c, the ε₂ of the transitions between bands is already over 1 at 0.3 eV, the lowest energy that is looked at, so no onset is given. A clear window, in which it stays under 1 just above the plasmon, is looked for only where the plasmon lies under 5 eV.", "The absorption of a small sphere of it in water has no strong, clear peak between 0.5 and 5 eV, but rises to 41 μm² per μm³ by 5 eV. The sphere's plasmon needs ε₁ near −3.5 and a small ε₂.", "From 4.39 eV to 6.76 eV, ε₁ is negative for one polarisation and positive for another, and that is the widest of several such stretches. But to count as hyperbolic it has to be larger in size than ε₂ in both, and no such range is 0.05 eV wide. Within that stretch it comes nearest at 4.96 eV, where ε is 4.0 + 6.8i across c and −4.9 + 10i along c.", "The remaining notes are on the crystal's structure and ground state.", "Another structure of this formula, one built by analogy with a form of ErCo₃Si₂, in space group Imma, lies 36 meV per atom below the crystal."]}, "run_times": {"this_property": ["r²SCAN single point with independent-particle optics (6 atoms, 832 k-points, 91 bands, k·p interpolation between the k-points): 47 s on 4 vCPUs (AMD EPYC)."]}}